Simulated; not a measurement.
{"formula": "C8H11BF4N6O2", "space_group": "P-1", "property": "orbital make-up of the electronic states", "method": {"name": "r²SCAN+rVV10, with Löwdin's projections of the states", "program": "our DFT code", "known_error": "In our tests on 61 crystals, our DFT code and VASP agreed within 0.05 eV on a centre and 1 point on a share nine times in ten, but another choice of orbitals often changes a share by 10 to 60% of itself, and typically moves a centre by 0.1 eV, or by 0.3 for an early metal's d and 0.7 for a metal's p."}, "notes": ["Our DFT code projects the states on free atoms' orbitals, made orthogonal by Löwdin's method, and our own script averages over energy, so counts and shares are approximate.", "A shell's centre is the mean energy of the middle 80% of its filled states, over all its element's atoms, and its marks are the means around their 10% and 90% points. Its count includes its share of the bonds, so a formally empty shell has one too.", "What a shell has below the lowest energy that is counted, as in the 2s bands of N, O and F, is left out, so its count can be short.", "Energies are from the valence-band top, and states are counted down to −12 eV. A shell may have gaps between its marks, so its centre is a mean and needn't be a level. Weight in a distant band can pull a mark far out, and the centre too.", "The shares of the highest filled and the lowest empty state are means over any states that are degenerate with them. Those within 0.3 eV can differ, since a flatter band nearby can outweigh that state.", "The rest of the states lies in shells that aren't named, such as most elements' outer s, or in no orbital, as between the atoms.", "The remaining notes are on the crystal's structure and ground state.", "In a crystal of molecules, the gap in r²SCAN+rVV10 was typically 35 to 45% narrower than by G₀W₀ in our tests."], "values": {"filled_shells": {"C 2p": {"electrons_per_atom": 2.3, "centre_eV": -5.66, "lower_mark_eV": -9.5, "upper_mark_eV": -1.6}, "H 1s": {"electrons_per_atom": 0.5, "centre_eV": -7.02, "lower_mark_eV": -9.9, "upper_mark_eV": -4.5}, "B 2p": {"electrons_per_atom": 0.8, "centre_eV": -6.54, "lower_mark_eV": -7.0, "upper_mark_eV": -5.7}, "O 2p": {"electrons_per_atom": 4.7, "centre_eV": -3.37, "lower_mark_eV": -7.0, "upper_mark_eV": -1.1}, "N 2p": {"electrons_per_atom": 3.7, "centre_eV": -5.33, "lower_mark_eV": -9.9, "upper_mark_eV": -0.8}, "F 2p": {"electrons_per_atom": 5.6, "centre_eV": -4.31, "lower_mark_eV": -7.2, "upper_mark_eV": -2.7}}, "shares_within_0.3_eV_of_the_valence_band_top_percent": {"N 2p": 44, "C 2p": 42, "O 2p": 12, "the rest": 1}, "shares_within_0.3_eV_of_the_conduction_band_bottom_percent": {"C 2p": 65, "N 2p": 29, "O 2p": 1, "the rest": 5}, "shares_of_the_highest_filled_state_percent": {"C 2p": 43, "N 2p": 36, "O 2p": 20, "the rest": 1}, "shares_of_the_lowest_empty_state_percent": {"C 2p": 65, "N 2p": 29, "O 2p": 1, "the rest": 5}}, "structure": {"cell": {"a": 8.022, "b": 8.483, "c": 9.309, "alpha": 112.43, "beta": 87.4, "gamma": 103.54}, "sites": [["C", "2i", 0.0733, 0.1007, 0.3179], ["C", "2i", 0.0882, 0.8032, 0.8315], ["C", "2i", 0.1095, 0.4046, 0.3737], ["C", "2i", 0.1542, 0.2776, 0.4075], ["C", "2i", 0.1892, 0.4079, 0.9357], ["C", "2i", 0.3478, 0.3163, 0.0791], ["C", "2i", 0.3713, 0.6211, 0.1521], ["C", "2i", 0.418, 0.4925, 0.1816], ["H", "2i", 0.0406, 0.5369, 0.769], ["H", "2i", 0.0391, 0.8397, 0.2761], ["H", "2i", 0.1148, 0.0615, 0.8591], ["H", "2i", 0.1662, 0.5425, 0.4352], ["H", "2i", 0.1992, 0.9862, 0.4184], ["H", "2i", 0.2509, 0.3086, 0.4971], ["H", "2i", 0.2303, 0.6759, 0.0033], ["H", "2i", 0.3403, 0.0585, 0.0283], ["H", "2i", 0.4199, 0.7595, 0.2204], ["H", "2i", 0.4803, 0.2103, 0.184], ["H", "2i", 0.5056, 0.5219, 0.2781], ["B", "2i", 0.414, 0.828, 0.5833], ["O", "2i", 0.0864, 0.3787, 0.8255], ["O", "2i", 0.1904, 0.8387, 0.9408], ["N", "2i", 0.0096, 0.6347, 0.7412], ["N", "2i", 0.0453, 0.9313, 0.796], ["N", "2i", 0.107, 0.9659, 0.3381], ["N", "2i", 0.2311, 0.2773, 0.9634], ["N", "2i", 0.2608, 0.5791, 0.0303], ["N", "2i", 0.3968, 0.1851, 0.0956], ["F", "2i", 0.2606, 0.8182, 0.5094], ["F", "2i", 0.3941, 0.673, 0.6134], ["F", "2i", 0.4449, 0.9711, 0.7255], ["F", "2i", 0.4491, 0.1606, 0.5129]], "relaxed_in": "r²SCAN+rVV10", "starting_structure": "a measured one from the Crystallography Open Database"}, "ground_state": {"method": "r²SCAN+rVV10", "program": "our DFT code", "energy_above_hull_meV_per_atom": 88, "magnetic_order": "none"}, "notes_on_the_results": {"notes": ["The remaining notes are on the crystal's structure and ground state.", "Its volume ends 8% smaller than in the measured structure from which it began. The calculation leaves out thermal and zero-point expansion."]}, "run_times": {"this_property": ["Our DFT code, r²SCAN+rVV10 single point with density of states (64 atoms, 48 k-points, 392-point k-mesh for the density of states): 3.9 min on 16 vCPUs (Intel Xeon)."]}}